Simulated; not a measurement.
{"title": "The resistivity that dilute In adds to NiSi", "method": "Plane-wave PAW DFT in our DFT code, at 570 eV with a Fermi–Dirac smearing of 0.1 eV. In a small cell of 64 sites, r²SCAN relaxed each defect from one or more shaken starts with no symmetry, and the lowest end was searched for lower electronic and magnetic states in each functional but LAK, which is run without spin, and only where r²SCAN finds no moment. A moment that gains under 0.01 eV is dropped. That form, and up to two within 0.2 eV of it, were then relaxed with their symmetry held in a large cell of 192 sites at the crystal's own lattice, which chose between them. The resistivity is that of a lone defect in the infinite metal, to all orders in the large cell's self-consistent potential (on 3×3×3 k-points), and is averaged over its equivalent sites and orientations. One at.% is one defect for each 100 of the crystal's atoms. PBEsol, RPBE and LAK take the same structure, scaled to their own volume of the crystal. It's the cold, dilute limit, with no phonons, clusters or Kondo effect, and with no spin–orbit coupling unless that is named.", "our tests": "In our r²SCAN tests on about ten symmetric defects in six good metals, a denser mesh or a smearing of 0.04 eV changed the resistivity by at most 2%, and a cell of half the size by at most 4% (or 5% for one very weak scatterer). On 28 impurities' places, about twice as many fresh starts of the same kinds found nothing lower by more than about 0.01 eV, but other kinds of start often did. The functionals' spread is no bound on the error. Where H, B, C, N, O, F, P, S, Cl or Ar stands for a host atom, it was also searched from farther off that site. That found a lower form or pair at about one site in five, as their records say. Other guests had that search only in a few roomy hosts. About 600 of the searched sites also had a wider search in VASP, which led to a still lower form or pair at about 4% of them, so some of the rest probably have one too.", "lab check": "This method passed its lab check on elemental metals. The main method differed from the measured residual resistivities of 67 solutes and vacancies, in 12 elemental metals, by 30% on average, where our limit for passing is 35%. The 6 vacancies were off by a factor of 1.6 on average (5 too high), and the 12 solutes in cobalt by a factor of 1.6 on average (11 too low). The worst was a magnetic solute, too low by a factor of 4.9 in r²SCAN, but within a quarter in three other functionals. The main method differed from 6 less certain values, among them Ru's only two, by a factor of 2.3 on average. We found no measurement for Rh, Ir or a compound.", "host": {"formula": "NiSi", "structure": "MnP type", "space group": "Pnma (62)", "a, b and c in r²SCAN, Å": [5.112, 3.343, 5.573]}, "defects": [{"defect": "In on the Ni site", "the added resistivity in the dilute limit, in µΩ·cm per at.%, as a mean over directions": {"r²SCAN": 9.19, "PBEsol": 8.47, "RPBE": 8.75, "LAK": 10.3}, "the methods' range, as % of their mean": 20, "that resistivity along each axis, in r²SCAN": {"a": 6.54, "b": 10.3, "c": 10.7}, "that resistivity from the small cell, in r²SCAN": {"relaxed": 10.9, "with the host's atoms left on their sites": 15.5}, "the relaxed defect, in r²SCAN": {"nearest atoms' distances from it, Å (and those of their sites in the perfect crystal)": ["1 Si at 2.52 (2.24)", "2 Si at 2.59 (2.33)", "2 Si at 2.61 (2.38)", "1 Ni at 2.62 (2.65)", "1 Ni at 2.66 (2.66)", "2 Ni at 2.69 (2.66)", "1 Si at 2.71 (2.40)"], "largest move of a host atom, Å": 0.31, "swelling of the crystal at a fixed number of sites, Å³, from the stress": 15.7, "Bader charge, e": 0.38, "host atoms' median Bader charges, e": {"Ni": -0.52, "Si": 0.52}}, "search": {"starts": 1}, "doubts": ["Some of these results are doubtful; see the notes after them."], "notes_on_the_results": {"doubts": ["The small cell's value is 19% higher, so the large one's may not have converged."]}}, {"defect": "In on the Si site", "the added resistivity in the dilute limit, in µΩ·cm per at.%, as a mean over directions": {"r²SCAN": 3.4, "PBEsol": 3.28, "RPBE": 3.36, "LAK": 3.6}, "the methods' range, as % of their mean": 9, "that resistivity along each axis, in r²SCAN": {"a": 3.07, "b": 3.77, "c": 3.34}, "that resistivity from the small cell, in r²SCAN": {"relaxed": 3.28, "with the host's atoms left on their sites": 1.67}, "the relaxed defect, in r²SCAN": {"nearest atoms' distances from it, Å (and those of their sites in the perfect crystal)": ["1 Ni at 2.47 (2.31)", "2 Ni at 2.48 (2.26)", "2 Ni at 2.50 (2.33)", "1 Ni at 2.57 (2.49)", "2 Si at 2.77 (2.72)", "1 Si at 3.04 (3.06)"], "largest move of a host atom, Å": 0.21, "distance from the site's middle, Å": 0.12, "swelling of the crystal at a fixed number of sites, Å³, from the stress": 8.9, "Bader charge, e": 0.59, "host atoms' median Bader charges, e": {"Ni": -0.52, "Si": 0.52}}, "search": {"starts": 1}}], "where it sits": {"about": "Each place's energy over the lowest one's, in eV, with any host atom that it replaces returned to the crystal. Vibrations are left out, and this doesn't say how much dissolves. The energies depend on the host's chemical potentials, and are given at the two outer bounds, where one of its own point defects costs nothing. A compound that forms a second phase first can stop an eV or more short of either. A functional is left out if those defects lack it, or if in it they would form by themselves. A place that is lowest at both bounds is lowest at any composition, and otherwise these don't settle it.", "at the bound that is rich in Ni": {"on the Ni site": {"r²SCAN": 4.05, "PBEsol": 3.93, "RPBE": 3.6}, "on the Si site": {"r²SCAN": 0.0, "PBEsol": 0.0, "RPBE": 0.0}}, "at the bound that is rich in Si": {"on the Ni site": {"r²SCAN": 0.0, "PBEsol": 0.0, "RPBE": 0.0}, "on the Si site": {"r²SCAN": 0.16, "PBEsol": 0.19, "RPBE": 0.15}}, "halfway between those": {"on the Ni site": {"r²SCAN": 1.94, "PBEsol": 1.87, "RPBE": 1.73}, "on the Si site": {"r²SCAN": 0.0, "PBEsol": 0.0, "RPBE": 0.0}}}, "series": ["The resistivity of In in place of an atom in conductors for wiring", "The resistivity of foreign atoms on the Ni site of NiSi", "The resistivity of foreign atoms on the Si site of NiSi"], "structures, in r²SCAN": {"crystal": {"primitive vectors, Å": [[0.0, -3.3428, 0.0], [-5.1118, 0.0, 0.0], [0.0, 0.0, -5.5733]], "atoms, Å": ["Ni -5.0729 -2.5071 -1.7332", "Ni -2.5949 -0.8357 -4.5198", "Ni -0.039 -0.8357 -3.8401", "Ni -2.517 -2.5071 -1.0535", "Si -4.1978 -2.5071 -5.1098", "Si -3.47 -0.8357 -2.3232", "Si -0.914 -0.8357 -0.4635", "Si -1.6419 -2.5071 -3.2501"], "supercell, in primitive vectors": [[-3, 2, 0], [-3, -2, 0], [3, 0, 2]]}, "In on the Ni site": {"place in the crystal, Å": [-5.073, -2.507, -1.733], "nearest atoms, from there": ["In 0.005 0 -0.044", "Si -1.879 0 -1.721", "Si -1.036 1.863 1.427", "Si -1.036 -1.863 1.427", "Ni 2.528 0 0.66", "Si 1.752 -1.832 -0.674", "Si 1.752 1.832 -0.674", "Ni -2.557 0 0.668", "Si 1.022 0 2.468", "Ni -0.064 1.69 -2.139", "Ni -0.064 -1.69 -2.139", "Ni 0.011 -3.333 0.001", "Ni 0.011 3.333 0.001", "Si 0.882 0 -3.404", "Si 3.429 0 -1.53", "Ni -0.082 -1.701 3.516", "Ni -0.082 1.701 3.516", "Si -3.509 1.686 -0.589", "Si -3.509 -1.686 -0.589", "Si -1.676 3.355 -1.506", "Si -1.676 -3.355 -1.506", "Si 0.896 3.358 2.208", "Si 0.896 -3.358 2.208", "Ni 2.492 -1.682 -2.819", "Ni 2.492 1.682 -2.819", "Ni 2.503 1.718 2.797", "Ni 2.503 -1.718 2.797"]}, "In on the Si site": {"place in the crystal, Å": [-4.198, -2.507, -5.11], "nearest atoms, from there": ["In 0.045 0 0.115", "Ni 1.79 0 -1.628", "Ni -0.923 0 -2.263", "Ni -1.047 1.846 1.35", "Ni -1.047 -1.846 1.35", "Ni 1.7 -1.807 0.62", "Ni 1.7 1.807 0.62", "Si -1.868 -1.702 -0.94", "Si -1.868 1.702 -0.94", "Si 2.559 0 1.817", "Si -2.552 0 1.847", "Si 0.721 1.654 -2.795", "Si 0.721 -1.654 -2.795", "Si 0.714 -1.704 2.771", "Si 0.714 1.704 2.771", "Si 0.001 -3.336 -0.022", "Si 0.001 3.336 -0.022", "Ni -0.876 0 3.358", "Ni -3.44 0 -1.52", "Si 3.311 1.678 -0.941", "Si 3.311 -1.678 -0.941", "Ni -3.532 1.683 0.599", "Ni -3.532 -1.683 0.599", "Ni 1.689 3.337 -1.528", "Ni 1.689 -3.337 -1.528", "Ni -0.876 3.346 -2.21", "Ni -0.876 -3.346 -2.21"]}}, "run_times": ["r²SCAN relaxation of the perfect crystal in our DFT code (8 atoms): 19 s on 8 vCPUs (AMD EPYC).", "r²SCAN relaxations from several starts, without symmetry, in our DFT code, 2 runs (64 atoms): 336 to 577 s each on 16 vCPUs (AMD EPYC, Intel Xeon 6975P-C).", "r²SCAN search for lower electronic states in our DFT code, 2 runs (64 atoms): 499 to 1,066 s each on 16 vCPUs (Intel Xeon, Intel Xeon 6975P-C).", "PBEsol stresses of the perfect crystal, for its volume, in our DFT code (8 atoms): 35 s on 8 vCPUs (AMD EPYC).", "PBEsol search for lower electronic states in our DFT code, 2 runs (64 atoms): 282 to 335 s each on 16 vCPUs (Intel Xeon, Intel Xeon 6975P-C).", "RPBE stresses of the perfect crystal, for its volume, in our DFT code (8 atoms): 35 s on 8 vCPUs (AMD EPYC).", "RPBE search for lower electronic states in our DFT code, 2 runs (64 atoms): 199 to 205 s each on 16 vCPUs (Intel Xeon 6975P-C).", "r²SCAN relaxation in our DFT code, 2 runs (192 atoms): 378 to 822 s each on 16 vCPUs (Intel Xeon).", "r²SCAN residual resistivity in our DFT code, 6 runs (64 to 192 atoms): 157 to 845 s each on 16 vCPUs (AMD EPYC 9R45, Intel Xeon, Intel Xeon 6975P-C, Intel Xeon Platinum 8488C).", "PBEsol residual resistivity in our DFT code, 2 runs (192 atoms): 410 to 583 s each on 16 vCPUs (AMD EPYC 9755, Intel Xeon 6975P-C).", "RPBE residual resistivity in our DFT code, 2 runs (192 atoms): 424 to 608 s each on 16 vCPUs (Intel Xeon 6975P-C).", "LAK stresses of the perfect crystal, for its volume, in our DFT code (8 atoms): 39 s on 8 vCPUs (AMD EPYC).", "LAK residual resistivity in our DFT code, 2 runs (192 atoms): 594 to 626 s each on 16 vCPUs (Intel Xeon 6975P-C).", "r²SCAN single point on the perfect supercell in our DFT code, 2 runs (64 to 192 atoms): 13 to 29 s each on 16 vCPUs (AMD EPYC).", "PBEsol single point on the perfect supercell in our DFT code (192 atoms): 24 s on 16 vCPUs (AMD EPYC).", "RPBE single point on the perfect supercell in our DFT code (192 atoms): 25 s on 16 vCPUs (AMD EPYC).", "r²SCAN stresses of the perfect crystal, for its volume, in our DFT code (8 atoms): 59 s on 8 vCPUs (AMD EPYC)."]}